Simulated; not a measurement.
{"formula": "LaRh2Si2", "space_group": "P4/nmm", "property": "orbital make-up of the electronic states", "method": {"name": "r²SCAN, with Löwdin's projections of the states", "program": "our DFT code", "known_error": "In our tests on 61 crystals, our DFT code and VASP agreed within 0.05 eV on a centre and 1 point on a share nine times in ten, but another choice of orbitals often changes a share by 10 to 60% of itself, and typically moves a centre by 0.1 eV, or by 0.3 for an early metal's d and 0.7 for a metal's p."}, "notes": ["Our DFT code projects the states on free atoms' orbitals, made orthogonal by Löwdin's method, and our own script averages over energy, so counts and shares are approximate.", "A shell's centre is the mean energy of the middle 80% of its filled states, over all its element's atoms, and its marks are the means around their 10% and 90% points. Its count includes its share of the bonds, so a formally empty shell has one too.", "Energies are from the Fermi level, and states are counted down to −12 eV, or −17 for La 5d and Si 3p. A shell may have gaps between its marks, so its centre is a mean and needn't be a level. Weight in a distant band can pull a mark far out, and the centre too.", "Densities of states are of both spins, and are converged to about 5%, except beside narrow peaks and in dips. Those at the Fermi level are averaged over about 0.1 eV, so beside a steep edge they take in its tail.", "The rest of the states lies in shells that aren't named, such as most elements' outer s, or in no orbital, as between the atoms. Most metals' empty p shells aren't projected on, so their neighbours' counts and shares take in part of that weight.", "The d shell of La is wide enough to take in part of the neighbours' states, so its weight in the filled states and at the Fermi level can be too high.", "The f shell of La is empty in the free atom, so its count is mixed in from other states, and its weight in the filled states and at the Fermi level depends much on the projection."], "caution": "The crystal's structure or ground state is in some doubt; see the notes after the results.", "values": {"filled_shells": {"La 5d": {"electrons_per_atom": 2.2, "centre_eV": -2.86, "lower_mark_eV": -7.9, "upper_mark_eV": -0.3}, "La 4f": {"electrons_per_atom": 0.2, "centre_eV": -2.05, "lower_mark_eV": -5.4, "upper_mark_eV": -0.2}, "Rh 4d": {"electrons_per_atom": 8.4, "centre_eV": -3.08, "lower_mark_eV": -5.1, "upper_mark_eV": -1.4}, "Si 3p": {"electrons_per_atom": 2.7, "centre_eV": -3.54, "lower_mark_eV": -6.6, "upper_mark_eV": -0.6}}, "states_at_the_fermi_level_per_eV_per_atom": 0.6, "mean_states_per_eV_per_atom_in_ranges_from_the_fermi_level": {"−1.5 to 0 eV": 0.53, "−0.3 to 0 eV": 0.58, "0 to 0.3 eV": 0.54, "0 to 1.5 eV": 0.47}, "shares_at_the_fermi_level_percent": {"Rh 4d": 31, "Si 3p": 29, "La 5d": 26, "La 4f": 3, "the rest": 11}, "states_at_the_fermi_level_per_eV_per_atom_of_its_element": {"La 5d": 0.78, "La 4f": 0.091, "Rh 4d": 0.47, "Si 3p": 0.44}}, "structure": {"origin_choice": 2, "cell": {"a": 4.205, "c": 9.926}, "sites": [["La", "2c", 0.25, 0.25, 0.2566], ["Rh", "2a", 0.75, 0.25, 0], ["Rh", "2c", 0.25, 0.25, 0.6254], ["Si", "2b", 0.75, 0.25, 0.5], ["Si", "2c", 0.25, 0.25, 0.8749]], "relaxed_in": "r²SCAN", "starting_structure": "a calculated one from the Alexandria database"}, "ground_state": {"method": "r²SCAN", "program": "our DFT code", "energy_above_hull_meV_per_atom": 46, "magnetic_order": "none"}, "notes_on_the_results": {"notes": ["Within 1.5 eV of the Fermi level the density of states, per eV and atom and averaged over about 0.1 eV, is highest (0.68) at +0.70 eV. Within 1.5 eV of the Fermi level it is lowest (0.30) at +1.20 eV.", "The remaining notes are on the crystal's structure and ground state.", "The crystal lies 46 meV per atom above another structure of this formula, one from the Materials Project in space group I4/mmm."]}, "run_times": {"this_property": ["Our DFT code, r²SCAN single point with density of states (10 atoms, 324 k-points, 1,792-point k-mesh for the density of states): 18 s on 16 vCPUs (Intel Xeon)."]}}